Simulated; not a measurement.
{"formula": "C12H12CoN8O2", "space_group": "P2_1/c", "property": "band gap", "method": {"name": "HSE06, without phonons or spin–orbit coupling", "program": "dft", "known_error": "In our tests on 44 magnetic insulators of 3d metals, HSE06 missed the measured gap, mostly an edge of absorption, by 0.7 eV on average, and was usually too wide."}, "notes": ["Excitations within a partly filled d shell can absorb light far below this gap.", "Coordinates of k are in the reciprocal axes of the conventional cell.", "The remaining notes are on the crystal's structure and ground state.", "r²SCAN makes azides too stable beside N₂. So an azide can seem stable though the real one would release energy by giving off N₂.", "r²SCAN+rVV10 can choose the wrong magnetic order, or give one to a crystal that really has none."], "caution": "The crystal's structure or ground state is in some doubt; see the notes after the results.", "structure": {"cell": {"a": 10.765, "b": 6.532, "c": 9.721, "beta": 109.25}, "sites": [["Co", "2a", 0, 0, 0], ["C", "4e", 0.1989, 0.1504, 0.6211], ["C", "4e", 0.2581, 0.0548, 0.2538], ["C", "4e", 0.3076, 0.0472, 0.7128], ["C", "4e", 0.3658, 0.1483, 0.3527], ["C", "4e", 0.3944, 0.1488, 0.8316], ["C", "4e", 0.4845, 0.5485, 0.5655], ["O", "4e", 0.3871, 0.7016, 0.5166], ["N", "4e", 0.0167, 0.7351, 0.6554], ["N", "4e", 0.0627, 0.7227, 0.2781], ["N", "4e", 0.1103, 0.6759, 0.402], ["N", "4e", 0.1742, 0.1516, 0.1389], ["H", "4e", 0.1299, 0.0733, 0.5285], ["H", "4e", 0.24, 0.6054, 0.7664], ["H", "4e", 0.3256, 0.6089, 0.1867], ["H", "4e", 0.2987, 0.6438, 0.4772], ["H", "4e", 0.4263, 0.0593, 0.4433], ["H", "4e", 0.4531, 0.0758, 0.1226]], "relaxed_in": "r²SCAN+rVV10", "starting_structure": "a measured one from the Crystallography Open Database"}, "values": {"band_gap_eV": 3.52, "gap_type": "indirect", "valence_top_at": "zone-boundary point k = (0, 0.5, 0.5)", "conduction_bottom_at": "zone-boundary point k = (0.5, 0, 0)", "least_direct_gap_eV": 3.59, "least_direct_gap_at": "zone-boundary point k = (0.5, 0.5, −0.5)"}, "ground_state": {"method": "r²SCAN+rVV10", "program": "dft", "energy_above_hull_meV_per_atom": 294, "band_gap_eV": 1.39, "magnetic_order": "antiferromagnetic"}, "notes_on_the_results": {"notes": ["The remaining notes are on the crystal's structure and ground state.", "Its volume ends 6% smaller than in the measured structure from which it began."]}, "run_times": {"this_property": ["HSE06 single point with band energies (70 atoms, 12 k-points, bands at 8 k-points, spin-polarised): 1.7 min on 16 vCPUs (AMD EPYC)."]}}